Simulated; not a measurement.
{"formula": "CH3O3PSn", "space_group": "P2_1/c", "property": "orbital make-up of the electronic states", "method": {"name": "r²SCAN+rVV10, with Löwdin's projections of the states", "program": "our DFT code", "known_error": "In our tests on 61 crystals, our DFT code and VASP agreed within 0.05 eV on a centre and 1 point on a share nine times in ten, but another choice of orbitals often changes a share by 10 to 60% of itself, and typically moves a centre by 0.1 eV, or by 0.3 for an early metal's d and 0.7 for a metal's p."}, "notes": ["Our DFT code projects the states on free atoms' orbitals, made orthogonal by Löwdin's method, and our own script averages over energy, so counts and shares are approximate.", "A shell's centre is the mean energy of the middle 80% of its filled states, over all its element's atoms, and its marks are the means around their 10% and 90% points. Its count includes its share of the bonds, so a formally empty shell has one too.", "What a shell has below the lowest energy that is counted, as in the 2s bands of N, O and F, is left out, so its count can be short.", "Energies are from the valence-band top, and states are counted down to −12 eV, or −17 for Sn 5s. A shell may have gaps between its marks, so its centre is a mean and needn't be a level. Weight in a distant band can pull a mark far out, and the centre too.", "The shares of the highest filled and the lowest empty state are means over any states that are degenerate with them. Those within 0.3 eV can differ, since a flatter band nearby can outweigh that state.", "The rest of the states lies in shells that aren't named, such as most elements' outer s, or in no orbital, as between the atoms.", "These states are calculated without spin–orbit coupling, which would split Sn 5p.", "The remaining notes are on the crystal's structure and ground state.", "The gap in r²SCAN+rVV10 is typically 20 to 30% too narrow, by our tests."], "structure": {"cell": {"a": 4.56, "b": 15.077, "c": 6.539, "beta": 100.24}, "sites": [["Sn", "4e", 0.0681, 0.1617, 0.2743], ["H", "4e", 0.2978, 0.5372, 0.6154], ["H", "4e", 0.366, 0.0276, 0.7013], ["H", "4e", 0.3891, 0.1047, 0.9106], ["C", "4e", 0.4882, 0.5738, 0.6996], ["P", "4e", 0.3633, 0.6581, 0.8548], ["O", "4e", 0.151, 0.7176, 0.7063], ["O", "4e", 0.2125, 0.6123, 0.0179], ["O", "4e", 0.3613, 0.212, 0.5409]], "relaxed_in": "r²SCAN+rVV10", "starting_structure": "a measured one from the Crystallography Open Database"}, "values": {"filled_shells": {"Sn 5s": {"electrons_per_atom": 1.7, "centre_eV": -3.15, "lower_mark_eV": -8.4, "upper_mark_eV": -0.1}, "Sn 5p": {"electrons_per_atom": 1.1, "centre_eV": -2.81, "lower_mark_eV": -6.9, "upper_mark_eV": -0.1}, "H 1s": {"electrons_per_atom": 0.6, "centre_eV": -4.7, "lower_mark_eV": -6.6, "upper_mark_eV": -3.1}, "C 2p": {"electrons_per_atom": 3.6, "centre_eV": -4.48, "lower_mark_eV": -6.1, "upper_mark_eV": -2.2}, "P 3p": {"electrons_per_atom": 1.2, "centre_eV": -5.43, "lower_mark_eV": -6.8, "upper_mark_eV": -3.3}, "O 2p": {"electrons_per_atom": 5.0, "centre_eV": -3.43, "lower_mark_eV": -7.1, "upper_mark_eV": -1.3}}, "shares_within_0.3_eV_of_the_valence_band_top_percent": {"Sn 5s": 37, "O 2p": 35, "Sn 5p": 21, "C 2p": 3, "P 3p": 1, "the rest": 3}, "shares_within_0.3_eV_of_the_conduction_band_bottom_percent": {"Sn 5p": 74, "O 2p": 8, "H 1s": 2, "P 3p": 1, "the rest": 14}, "shares_of_the_highest_filled_state_percent": {"O 2p": 38, "Sn 5s": 36, "Sn 5p": 21, "P 3p": 2, "C 2p": 1, "the rest": 2}, "shares_of_the_lowest_empty_state_percent": {"Sn 5p": 73, "O 2p": 7, "H 1s": 3, "P 3p": 1, "the rest": 16}}, "ground_state": {"method": "r²SCAN+rVV10", "program": "our DFT code", "energy_above_hull_meV_per_atom": 0, "magnetic_order": "none"}, "run_times": {"this_property": ["Our DFT code, r²SCAN+rVV10 single point with density of states (36 atoms, 72 k-points, 468-point k-mesh for the density of states): 2.0 min on 16 vCPUs (AMD EPYC)."]}}